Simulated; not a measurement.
{"formula": "NiPdAs4", "space_group": "P2_1/c", "property": "Bader charges", "method": {"name": "r²SCAN, with Bader's analysis of the density", "program": "our DFT code", "known_error": "In our tests on over 100 crystals, our DFT code's and VASP's mean charges of an element differed by 0.01 e in the median, and by about 0.3 e at most, in perchlorates, where our DFT code's match a calculation with all the electrons."}, "notes": ["A Bader charge is not an oxidation state: in a salt it's usually smaller, and in an alloy it also counts how the atoms share the space.", "Our own script averages the atoms' charges, and gives any maximum of the density on a bond between two like atoms of a non-metal or metalloid to those atoms.", "Electrons between the atoms, as in an electride, count as an atom's unless the density has a maximum there."], "values": {"mean_charges_e": {"Ni": 0.12, "Pd": -0.13, "As": 0.0}, "mean_basin_volumes_Å3": {"Ni": 11.9, "Pd": 16.6, "As": 18.5}}, "structure": {"cell": {"a": 5.894, "b": 5.893, "c": 5.893, "beta": 90.22}, "sites": [["Ni", "2a", 0, 0, 0], ["Pd", "2d", 0.5, 0, 0.5], ["As", "4e", 0.1103, 0.1246, 0.6243], ["As", "4e", 0.3714, 0.6125, 0.6122]], "relaxed_in": "r²SCAN", "starting_structure": "a calculated one from the Alexandria database"}, "ground_state": {"method": "r²SCAN", "program": "our DFT code", "energy_above_hull_meV_per_atom": 20, "magnetic_order": "none"}, "run_times": {"this_property": ["Our DFT code, r²SCAN single point with Bader charges (12 atoms, 420 k-points): 23 s on 16 vCPUs (AMD EPYC)."]}}